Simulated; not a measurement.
{"formula": "AcPtAl2Ge", "space_group": "I4mm", "property": "electric field gradients and quadrupole couplings", "method": {"name": "r²SCAN", "program": "dft", "known_error": "These runs use's own PAW data, which differ from the ground state's."}, "notes": ["The gradients are for atoms at rest. Vzz is the tensor's principal value of largest size. A coupling is the size of eQVzz/h, for the isotope's tabulated quadrupole moment Q (Stone, IAEA, INDC(NDS)-0833, 2021).", "Spin–orbit coupling is left out, which can move the gradients at and beside Pt. In our tests it moved some heavy elements' by next to nothing, and Bi's in Bi₂Se₃ by over half.", "We haven't compared a gradient at Ac and Pt with measurement, so the known error doesn't cover it."], "caution": "Some of these results are doubtful; see the notes after them.", "structure": {"cell": {"a": 4.386, "c": 10.912}, "sites": [["Ac", "2a", 0, 0, 0], ["Pt", "2a", 0, 0, 0.349], ["Al", "4b", 0, 0.5, 0.2427], ["Ge", "2a", 0, 0, 0.5849]], "relaxed_in": "r²SCAN", "starting_structure": "a guess, made by putting other elements into another crystal's structure, and relaxing or resizing it with learned potentials"}, "values": {"sites": {"Ac": {"Vzz_1e21_V_per_m2": 12.1, "asymmetry": 0.0}, "Pt": {"Vzz_1e21_V_per_m2": -1.4, "asymmetry": 0.0, "Vzz_axis": "along c (towards a neighbouring Ge)"}, "Al": {"Vzz_1e21_V_per_m2": 3.61, "asymmetry": 0.5, "isotope": "27Al", "quadrupole_coupling_size_MHz": 12.8, "highest_NQR_line_MHz": 3.67}, "Ge": {"Vzz_1e21_V_per_m2": -0.47, "asymmetry": 0.0, "isotope": "73Ge", "quadrupole_coupling_size_MHz": 2.22, "highest_NQR_line_MHz": 0.37}}}, "ground_state": {"method": "r²SCAN", "program": "dft", "energy_above_hull_meV_per_atom": 0, "magnetic_order": "none"}, "notes_on_the_results": {"notes": ["By Löwdin's projections in the DFT code, Pt's d orbitals hold 8.98 electrons, and dxy + dx²−y² − (dxz + dyz)/2 − dz² is +0.02, with z along the axis of Vzz. These counts move charge from anions to cations, so they compare only between sites with like neighbours, and to about 0.03 electron. A positive imbalance makes Vzz more positive, but uneven p orbitals, which aren't counted, often outweigh it.", "The gradient at Pt is what is left of large parts that cancel.", "At Ac, Al and Ge, a coarser mesh of k-points may change the gradient by up to a quarter, or by 0.04 × 10²¹ V/m² where it is small."]}, "run_times": {"this_property": ["r²SCAN single point with electric field gradients (5 atoms, 4,000 k-points): 54 s on 4 vCPUs (Intel Xeon).", "r²SCAN single point with electric field gradients on a coarser k-mesh as a check (5 atoms, 1,944 k-points): 27 s on 4 vCPUs (Intel Xeon).", "r²SCAN single point (5 atoms, 864 k-points): 33 s on 4 vCPUs (Intel Xeon).", "Together these used 7.6 vCPU-minutes."]}}